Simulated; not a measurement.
{"formula": "Ag3VS4", "space_group": "C2/c", "property": "effective masses", "method": {"name": "r²SCAN without spin–orbit coupling or phonons, as the bare bands' conductivity masses, averaged over each edge's carriers at 300 K", "program": "The DFT code and BoltzTraP2 26.3.1"}, "notes": ["A carrier's mass is the harmonic mean over directions.", "The distance to the next band is the least at one k-point, among the states within 0.1 eV of the edge.", "Coordinates of k are in the reciprocal axes of the conventional cell.", "The remaining notes are on the crystal's structure and ground state.", "r²SCAN puts Cu's and Ag's filled d levels too high, so such a compound's gap is typically 0.6 to 1.1 eV too narrow, and can close."], "caution": "Some of these results are doubtful; see the notes after them.", "values": {"electron_mass_mₑ": 1.1, "electron_masses_by_direction_mₑ": {"along a": 0.66, "along b": 0.82, "normal to the ab plane": 10}, "electron_density_of_states_mass_mₑ": 1.5, "effective_density_of_conduction_states_at_300_K_per_cm3": 4.6e+19, "conduction_bottom_at": "zone-boundary point k = (1, 0, 0)", "distance_to_the_next_conduction_band_eV": 0.0, "hole_mass_mₑ": 1.6, "hole_masses_by_direction_mₑ": {"along b": 0.88, "at 14° from c": 2.4, "at 14° from the normal to the bc plane": 3.1}, "hole_density_of_states_mass_mₑ": 2.7, "effective_density_of_valence_states_at_300_K_per_cm3": 1.1e+20, "valence_top_at": "near k = (0, 0.51, 0)", "distance_to_the_next_valence_band_eV": 0.16}, "structure": {"cell": {"a": 12.321, "b": 5.743, "c": 11.607, "beta": 120.37}, "sites": [["Ag", "4a", 0, 0, 0], ["Ag", "8f", 0.2228, -0.2855, 0.357], ["V", "4e", 0, 0.3258, 0.25], ["S", "8f", 0.0884, 0.4718, 0.9284], ["S", "8f", 0.1368, 0.1026, 0.2327]], "relaxed_in": "r²SCAN", "starting_structure": "a calculated one from the Open Quantum Materials Database"}, "ground_state": {"method": "r²SCAN", "program": "dft", "energy_above_hull_meV_per_atom": 67, "magnetic_order": "none"}, "notes_on_the_results": {"notes": ["The gap of these bands, 0.63 eV, is well under HSE06's with spin–orbit coupling, 1.22, so their edges may be other states than the real ones, or have other shapes.", "The remaining notes are on the crystal's structure and ground state.", "The crystal's relaxation moved far from the starting structure.", "The crystal lies 67 meV per atom above another structure of this formula, one from our own calculations in space group Pmn2_1."], "on_the_method": {"known_error": "These bands' gap is far from HSE06's, which our tests don't cover, and a light band's mass can then be off by a factor of two or more."}}, "run_times": {"this_property": ["r²SCAN single point with band energies, 6 runs (16 atoms, 72 k-points): from 16 s to 38 s (both of those: bands at 320 k-points) on 16 vCPUs, summing to 2.6 min.", "BoltzTraP2, band interpolation and Boltzmann transport (16 atoms, 6 bands, 585 irreducible k-points): 19 s on 4 vCPUs (AMD EPYC).", "Together these used 42 vCPU-minutes."]}}